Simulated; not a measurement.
{"formula": "Sr2FeScO5", "space_group": "Cmc2_1", "property": "dielectric response", "method": {"name": "r²SCAN+U (U = 2.5 eV on Fe) finite displacements for the vibrations and the Born charges, by forces and Berry phases, and HSE06 perturbation theory for the electronic permittivity, at 0 K, in its magnetic order and averaged over that order's domains", "program": "dft", "known_error": "In our tests of this method on magnetic insulators in which HSE06 gave a value, most of them with a U, the electronic permittivity was typically 5% from the measured one (12 crystals, whose mean errors reached 10%), and the static one typically 7% (15, many measured at room temperature, whose mean errors reached 21%)."}, "notes": ["The indices and the reflectance, at normal incidence, hold well below the gap and above the vibrations, and the polarisability is by Clausius and Mossotti's relation. A single permittivity is a mean over directions, and the single index and the reflectance follow from the mean electronic permittivity. The principal indices are listed lowest first, and the birefringence is their spread.", "Tensors have x along a and y in the plane of a and b, and a Born tensor is that of the atom at its site's listed position, with a row for each direction of the field. An element's sites are numbered in the structure's order.", "The listed frequencies are harmonic, at Γ and transverse, with each degenerate set given once. Stability away from Γ wasn't calculated.", "The static permittivity is for a cell that keeps its shape, so it leaves out any part from a piezoelectric strain.", "The remaining notes are on the crystal's structure and ground state.", "In our tests on oxides, the gap in r²SCAN with a U missed measured ones by 0.5 eV on average, and was about as often too wide as too narrow.", "r²SCAN+U can choose the wrong magnetic order, or give one to a crystal that really has none."], "caution": "Some of these results are doubtful; see the notes after them.", "structure": {"cell": {"a": 3.279, "b": 13.932, "c": 10.551}, "sites": [["Sr", "4a", 0, 0.1182, 0], ["Sr", "4a", 0, 0.135, 0.4235], ["Fe", "4a", 0, 0.4924, 0.2361], ["Sc", "4a", 0, 0.2176, 0.7027], ["O", "4a", 0, 0.0567, 0.6726], ["O", "4a", 0, 0.2853, 0.0714], ["O", "4a", 0, 0.2986, 0.3311], ["O", "4a", 0, 0.3712, 0.7008], ["O", "4a", 0, 0.4991, 0.9124]], "relaxed_in": "r²SCAN+U (U = 2.5 eV on Fe)", "starting_structure": "a calculated one from the Alexandria database"}, "values": {"static_permittivity": 17.2, "electronic_permittivity": 3.96, "ionic_permittivity": 13.3, "refractive_index": 1.99, "principal_refractive_indices": [1.945, 1.993, 2.031], "birefringence": 0.085, "reflectance_below_the_gap": 0.11, "electronic_polarisability_Å3_per_formula_unit": 14.3, "static_permittivity_tensor": [[20.9, 0, 0], [0, 15.2, 0], [0, 0, 15.5]], "electronic_permittivity_tensor": [[4.12, 0, 0], [0, 3.97, 0], [0, 0, 3.78]], "born_charges_e": [{"site": "Sr1", "mean": 2.51, "tensor": [[2.29, 0, 0], [0, 2.45, 0.09], [0, 0.33, 2.8]]}, {"site": "Sr2", "mean": 2.47, "tensor": [[2.38, 0, 0], [0, 2.53, 0.17], [0, 0.27, 2.51]]}, {"site": "Fe", "mean": 2.87, "tensor": [[3.07, 0, 0], [0, 3.09, -0.08], [0, -0.09, 2.44]]}, {"site": "Sc", "mean": 3.88, "tensor": [[4.63, 0, 0], [0, 3.98, -0.06], [0, -0.1, 3.02]]}, {"site": "O1", "mean": -2.25, "tensor": [[-2.91, 0, 0], [0, -2.33, 0.15], [0, 0.21, -1.49]]}, {"site": "O2", "mean": -2.6, "tensor": [[-3.09, 0, 0], [0, -2.07, 0.15], [0, 0.02, -2.63]]}, {"site": "O3", "mean": -2.5, "tensor": [[-2.99, 0, 0], [0, -2.19, -0.11], [0, -0.03, -2.33]]}, {"site": "O4", "mean": -2.28, "tensor": [[-1.57, 0, 0], [0, -3.41, -0.14], [0, -0.37, -1.87]]}, {"site": "O5", "mean": -2.1, "tensor": [[-1.8, 0, 0], [0, -2.06, -0.19], [0, 0, -2.45]]}], "infrared_active_frequencies_cm-1": [74, 115, 117, 119, 121, 123, 140, 145, 152, 169, 171, 178, 209, 224, 231, 235, 238, 255, 266, 267, 269, 300, 302, 323, 337, 341, 348, 355, 364, 391, 435, 467, 471, 488, 505, 511, 549, 578, 597, 603, 623, 659], "permittivity_that_each_adds": [0.0, 0.04, 0.04, 0.01, 0.1, 0.1, 0.09, 1.48, 0.18, 1.1, 0.08, 0.05, 0.41, 0.23, 0.56, 3.4, 0.67, 0.21, 0.17, 0.02, 0.0, 0.0, 1.37, 0.64, 0.01, 0.03, 0.01, 0.93, 0.17, 0.49, 0.03, 0.0, 0.09, 0.11, 0.02, 0.01, 0.0, 0.09, 0.23, 0.05, 0.03, 0.01], "other_optical_frequencies_cm-1": [82, 93, 123, 167, 253, 266, 320, 332, 597], "highest_polar_longitudinal_frequency_cm-1": 694}, "measured": ["Measured on Sr2ScFeO5 (Ima2): highest zone-centre phonon 697 cm⁻¹ (powder, 295 K, Raman)."], "ground_state": {"method": "r²SCAN+U", "program": "dft", "energy_above_hull_meV_per_atom": 49, "magnetic_order": "antiferromagnetic"}, "notes_on_the_results": {"notes": ["Those differ slightly, which adds to the error of any difference between the runs, and can by itself fail a check.", "Perturbation theory here doesn't take r²SCAN with spin, so the electronic permittivity is HSE06's, on the same structure. The field's k-mesh was a little too coarse. So HSE06's response is corrected by half of the change that PBEsol+U shows from that mesh to a converged one, since HSE06's electronic permittivity changed by about that share in our tests. Uncorrected, the mean electronic permittivity is 3.92.", "Of the 13.3 that the ions add to the mean permittivity, 3.40 comes from the vibration at 235 cm⁻¹ (kinetic energy 80% O and 12% Sc), 1.48 from that at 145 cm⁻¹ (36% O, 36% Sr and 27% Fe) and 1.37 from that at 302 cm⁻¹ (79% O and 12% Sc). The polar vibrations' mean frequency, weighted by what each adds and taken over inverse squares, is 218 cm⁻¹.", "The lowest optical vibration's kinetic energy is 74% Sr and 13% O, and the highest one's 82% O and 16% Fe.", "For comparison, the crystal was relaxed again and calculated wholly in PBEsol, with a U of 3.5 eV on Fe. Its volume there is 2.1% smaller. Its gap on the k-mesh is then 2.51 eV. That gives a mean electronic permittivity of 4.76 and a static one of 19.0, with the lowest vibration at 73 cm⁻¹. That relaxation, and any run in PBEsol with phonons or Berry phases, count in this record's times, but not in its values.", "The remaining notes are on the crystal's structure and ground state.", "The crystal's relaxation moved far from the starting structure."]}, "run_times": {"this_property": ["r²SCAN+U finite-difference Γ-point phonons with their ground state (36 atoms, 24 k-points, spin-polarised): 24 min on 16 vCPUs (Intel Xeon).", "r²SCAN+U single point with Berry-phase polarisation, 55 runs (36 atoms, 48 k-points, spin-polarised): 37 s to 3.2 min each on 16 vCPUs (Intel Xeon), summing to 83 min.", "HSE06 single point (36 atoms, 6 k-points, spin-polarised): 2.3 min on 16 vCPUs (Intel Xeon).", "HSE06 DFPT permittivity and Born charges with their ground state (36 atoms, 6 k-points, spin-polarised): 21 min on 32 vCPUs (Intel Xeon).", "PBEsol+U single point (36 atoms, 24 k-points, spin-polarised): 42 s on 4 vCPUs (AMD EPYC).", "PBEsol+U single point, 2 runs (36 atoms, 90 k-points, spin-polarised): 35 to 51 s each on 16 vCPUs.", "PBEsol+U single point with band energies, 4 runs (36 atoms, 90 k-points, spin-polarised): from 25 s (bands at 5 k-points) to 3.8 min (bands at 78 k-points) on 16 vCPUs, summing to 6.5 min.", "PBEsol+U DFPT permittivity and Born charges with their ground state (36 atoms, 6 k-points, spin-polarised): 3.5 min on 16 vCPUs (Intel Xeon).", "PBEsol+U DFPT permittivity and Born charges with their ground state (36 atoms, 32 k-points, further k-points of its own for the field's response, spin-polarised): 2.1 min on 16 vCPUs (Intel Xeon).", "PBEsol+U relaxation (36 atoms, 24 k-points, spin-polarised, 6 steps): 28 s on 16 vCPUs (AMD EPYC).", "PBEsol+U DFPT Γ-point phonons, permittivity and Born charges with their ground state (36 atoms, 32 k-points, further k-points of its own for the field's response, spin-polarised): 8.1 min on 16 vCPUs (Intel Xeon).", "Together these used 46 vCPU-hours."]}}